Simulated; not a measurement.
{"fragment": "CH3C(CH3)NC(CH3)N", "formula": "C5H9N2", "face": "Cu(111)", "about": "Part of a network of reactions for the thermal atomic layer deposition of Cu on itself. The slab was cut from the crystal at rev-vdW-DF2's lattice (a = 3.608 Å), and is 6.2 Å thick, with its lowest 50% of atoms held. In rev-vdW-DF2's tests of this slab with Cl, CO and an adatom, a finer k-mesh than the energies' moved an energy of adsorption by up to 0.02 eV (1.4%), a wider cell (where the site was the same) by 0.03 eV (2.2%), and more held layers by 0.04 eV (3.0%), where the percentages are of those energies' mean size.", "method": "Plane-wave PAW DFT. rev-vdW-DF2 made the structures and vibrations, from starts that learned potentials proposed, and r²SCAN+rVV10, optB88-vdW and RPBE are single points on those structures. optB88-vdW is close kin to rev-vdW-DF2, so their agreement shows little, and RPBE has no dispersion, so it binds large fragments too weakly. A star marks what is adsorbed. Each fragment is alone in its cell on a clean face, where a film that grows is crowded and rough. Energies are electronic, with no zero-point energy unless they say so. The slab is Cu64, with its lowest 32 atoms held, in a cell of 0.90 nm² by 25 Å, with a dipole correction. Its k-mesh is 2×2 shifted for structures and 4×4 shifted for energies, which are extrapolated from a Gaussian smearing of 0.2 eV. Each energy had a search for lower electronic states. rev-vdW-DF2's also tested for a magnet, and the other methods have spin only where it found one. Free molecules and solids were relaxed in rev-vdW-DF2 too, in cells and meshes of their own, and each method has one cutoff for them and the slab. Atoms count as bonded within 1.22 times the sum of their covalent radii plus 0.1 Å, and hollows of different stacking aren't told apart. Wavenumbers are with the slab held still, so by the reduced mass the stretch of a bond to one of its atoms is too low, by up to about half where that atom is much the lighter.", "search": "The learned potential PET-MAD relaxed 112 starts, which were made by docking it at random sites. It then tried 96 changes to the lowest. Another learned potential relaxed 144 more starts. DFT relaxed 5 of the proposed structures.", "known_errors": ["Against 9 binding energies of H, O and small molecules on Ru, Rh and Ir, derived from measurements, the mean absolute error was 0.33 eV (29% of the mean size) in rev-vdW-DF2, 0.49 (43%) in r²SCAN+rVV10, 0.33 (29%) in optB88-vdW and 0.29 (25%) in RPBE. In rev-vdW-DF2, all of them were too strong. RPBE's error is mostly that of NH₃ and two alkanes, which it binds too weakly or not at all. In rev-vdW-DF2, 7 differences between them of over 0.2 eV (0.61 on average) were 25% off, and 100% had the right sign. So rev-vdW-DF2 missed our pass mark (0.2 eV and 25%, with differences under 50% off and 85% right in sign). Trends between faces are barely tested. No measured case had a halogen, a precursor or a large ligand, or was on Mo or a compound.", "A random 75 early fragments were searched again, about three times as hard and from another seed. In rev-vdW-DF2 that found a state over 0.1 eV lower (3% of a mean formation energy) in 6 of them, by at most 0.8 eV. The larger ones among them had had about 50 to 65 starts on PET-MAD, where later ones have 112."], "first_starts_that_became_something_else_on_PET-MAD": {"CH3C(CH3)N* + CH3CN*": 2, "cyclo[C(CH3)2NC(CH3)N]*": 1}, "formation_energy_eV": {"reaction": "5 CH4(g) + 2 NH3(g) → CH3C(CH3)NC(CH3)N* + 8.5 H2(g)", "rev-vdW-DF2": 5.17, "r²SCAN+rVV10": 5.65, "optB88-vdW": 4.98, "RPBE": 7.19, "range": "2.21 eV, 38% of their mean size (0.67 eV without RPBE)", "signs": "agree"}, "in_rev-vdW-DF2": {"bonded": "N to 3 Cu", "bonds_to_the_slab_Å": {"N16–Cu(s)": [1.94, 1.95, 2.08]}, "own_bonds_Å": {"C1–C5": 1.5, "C5–C6": 1.5, "C5–N10": 1.28, "N10–C11": 1.38, "C11–C12": 1.5, "C11–N16": 1.3}, "bader_charge_e": -0.44, "bader_charges_e": {"C1": -0.0, "C5": 0.7, "C6": 0.01, "N10": -1.19, "C11": 1.02, "C12": 0.02, "N16": -1.23}, "work_function_eV": {"clean": 5.02, "with_it": 3.78}, "d_band_centre_of_the_bonded_atoms_when_clean_eV": -2.44, "largest_move_of_a_slab_atom_Å": 0.13, "wavenumbers_cm-1": "37 43 61 79 87 111 119 141 160 214 232 248 366 428 463 508 590 645 757 883 896 926 979 1004 1058 1065 1219 1248 1338 1342 1353 1402 1405 1409 1412 1422 1430 1496 1669 2904 2921 2928 2971 2981 2994 3032 3032 3052", "poses_and_their_eV_above_it_on_the_structures_mesh": [["N to 3 Cu", 0.0], ["N to 1 Cu; N to 3 Cu", 0.08], ["N to 1 Cu; N to 3 Cu", 0.14], ["N to 1 Cu; N to 3 Cu", 0.19]], "structure_Å": "C1 0.00 0.00 3.44; H2 0.08 -0.83 2.71; H3 0.73 0.77 3.16; H4 0.26 -0.43 4.42; C5 -1.41 0.53 3.46; C6 -2.48 -0.43 3.88; H7 -2.52 -1.26 3.14; H8 -3.46 0.06 3.91; H9 -2.25 -0.89 4.85; N10 -1.74 1.72 3.13; C11 -0.91 2.67 2.56; C12 -0.55 3.83 3.44; H13 0.17 3.51 4.21; H14 -0.11 4.64 2.84; H15 -1.44 4.19 3.97; N16 -0.57 2.59 1.31; Cu(s) -0.70 1.12 0.04; Cu(s) -1.98 3.44 0.03; Cu(s) 0.66 3.49 0.09"}, "run_times": ["a search for a fragment's poses with the learned potential PET-MAD (80 atoms): 601 s on 16 vCPUs (AMD EPYC).", "relaxations with a learned potential, and not DFT (80 atoms): 40 s on one shared H100.", "rev-vdW-DF2 relaxation of a slab, 6 runs (64 to 80 atoms): 33 to 1,082 s each on 16 vCPUs (AMD EPYC, Intel Xeon).", "rev-vdW-DF2 single point on a slab, with a search for lower electronic states, 4 runs (64 to 80 atoms): 22 to 437 s each on 16 vCPUs (AMD EPYC).", "r²SCAN+rVV10 single point on a slab, with a search for lower electronic states, 2 runs (64 to 80 atoms): 210 to 286 s each on 16 vCPUs (AMD EPYC).", "optB88-vdW single point on a slab, with a search for lower electronic states, 2 runs (64 to 80 atoms): 73 to 97 s each on 16 vCPUs (AMD EPYC, Intel Xeon).", "RPBE single point on a slab, with a search for lower electronic states, 2 runs (64 to 80 atoms): 50 to 205 s each on 16 vCPUs (AMD EPYC, Intel Xeon).", "rev-vdW-DF2 force constants of an adsorbate by finite differences in the DFT code, 3 runs (80 atoms): 416 to 604 s each on 16 vCPUs (AMD EPYC, Intel Xeon)."]}